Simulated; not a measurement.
{"formula": "ZrSeS", "space_group": "P3m1", "property": "relaxed structure and ground state", "method": {"name": "OFR2", "program": "VASP 6.6.1", "in_general": "The crystal is relaxed with density functional theory in VASP, a plane-wave PAW code, using OFR2, a meta-GGA functional that takes the density's Laplacian in place of the orbitals' kinetic energy, with spin. DFT starts from a learned potential's guess (PET-MAD or PET-OMat) where that lies near the starting structure, and from the starting structure too where the guess goes far. A few collinear magnetic orders are tried wherever a moment survives, and the relaxation keeps the starting symmetry unless such an order lowers it. All this is at 0 K, for perfectly ordered crystals, without zero-point energy, spin–orbit coupling, a Hubbard U or long-range dispersion forces. VASP gives the energies, forces and stresses, and our own optimiser moves the atoms and the cell, with the stress corrected for the finite cutoff. In our tests 14 of 17 magnets with up to four atoms gave a result, for 4 to 38 core-hours each, and most larger ones hadn't after three hours on 16 CPUs. Its stress missed its energy's slope by enough to move the volumes of elemental H, Mn and Fe by 4 to 5%, and its forces on Zr were noisy by up to 0.08 eV/Å. Two elements that it doesn't take here converged in it to energies that seem too low by over 0.1 eV per atom, and a compound could do the same.", "caveats": ["In our tests this functional took one or more elements, which it isn't run on, to energies that seem too low by over 0.1 eV per atom. A compound could do the same.", "Real crystals have S and Se mixed at random. This is an ordered model, with S on one side of each layer and Se on the other."]}, "structure": {"cell": {"a": 3.709, "c": 6.08}, "sites": [["Zr", "1a", 0, 0, 0], ["Se", "1b", "1/3", "2/3", 0.2669], ["S", "1c", "2/3", "1/3", 0.7705]], "relaxed_in": "OFR2", "starting_structure": "a calculated one from the Materials Project", "before_relaxation": {"space_group": "P3m1", "cell": {"a": 3.75, "c": 6.235}, "sites": [["Zr", "1a", 0, 0, 0], ["Se", "1b", "1/3", "2/3", 0.2591], ["S", "1c", "2/3", "1/3", 0.7784]]}}, "values": {"volume_Å3_per_atom": 24.14, "density_g_per_cm3": 4.64, "formation_energy_eV_per_atom": -1.585, "band_gap_eV": 0.73, "least_direct_gap_eV": 1.42, "magnetic_order": "none"}, "notes_on_the_results": {"notes": ["Relaxed ZrSeS: space group P3m1, 3 atoms in the primitive cell, 24.14 Å³ per atom, 4.64 g/cm³", "Neighbours: Zr has 3 S at 2.56 Å and 3 Se at 2.69 Å [ZrS₃Se₃ octahedron]. Se has 3 Zr at 2.69 Å. S has 3 Zr at 2.56 Å. The shortest Zr–Zr distance is 3.71 Å.", "The strongest bonds, judged by their lengths, form layers, and the shortest contact between those is Se–S at 3.74 Å.", "Formation energy: −1.585 eV per atom, from hcp Zr (space group P6_3/mmc), trigonal Se (space group P3_121) and orthorhombic S₈ (space group Fddd).", "Magnetism: no moments survive from a start with parallel spins.", "Band gap (OFR2): 0.73 eV, indirect, from Γ to L. The least direct gap is 1.42 eV, at Γ."]}, "run_times": {"this_calculation": ["VASP, OFR2 single point, 2 runs (3 atoms): 13 min (75 k-points, spin-polarised, light settings) and 13 min (384 k-points) on 4 vCPUs (AMD EPYC).", "The learned potential PET-OMat, finite-difference Hessian to precondition DFT's relaxation, 2 runs (3 atoms): 9 s each on 4 vCPUs (AMD EPYC).", "VASP, OFR2 relaxation, 2 runs (3 atoms, 11 steps): 24 min (320 k-points) and 31 min (144 k-points) on 4 vCPUs (AMD EPYC).", "VASP, OFR2 single point with band energies (3 atoms, 320 k-points, bands at 211 k-points): 13 min on 4 vCPUs (Intel Xeon).", "Together these used 6.3 vCPU-hours."]}}